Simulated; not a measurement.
{"formula": "V4WFe", "space_group": "P4/mmm", "property": "plasma frequency and Fermi velocity", "method": {"name": "r²SCAN", "program": "The DFT code and BoltzTraP2 26.3.1", "known_error": "In our tests on 28 metals, its plasma frequencies missed the measured ones by 13% in the median and were mostly too high, most of all in the magnets Fe and FeSn, at 1.7 and 2.6 times the measured."}, "notes": ["BoltzTraP2 interpolated the bands from 344 irreducible k-points. The sums over the Fermi surface are at 300 K, without spin–orbit coupling. The plasma frequency is Drude's, unscreened. All electrons are taken to have one mean free path λ, which isn't calculated. Correlations that make electrons heavier are left out.", "These are the figures of the magnetic order that is given, and can change much with that order.", "The remaining notes are on the crystal's structure and ground state.", "r²SCAN puts the magnetic metals Cr, Fe and Co too low in energy beside many of their compounds, so one that has been made can seem unstable, most of all where that element is among its competing phases.", "r²SCAN can give a metal moments that are too large, or that the real one lacks, and can choose the wrong order."], "structure": {"cell": {"a": 3.001, "c": 8.952}, "sites": [["V", "2g", 0, 0, 0.34], ["V", "2h", 0.5, 0.5, 0.1731], ["W", "1a", 0, 0, 0], ["Fe", "1d", 0.5, 0.5, 0.5]], "relaxed_in": "r²SCAN", "starting_structure": "a calculated one from the Alexandria database"}, "values": {"plasma_frequency_eV": 4.63, "rms_fermi_velocity_1e5_m_per_s": 3.97, "resistivity_times_mean_free_path_1e-16_ohm_m2": 10.1, "lowest_plasma_frequency_eV": 2.98, "highest_plasma_frequency_eV": 5.27, "resistivity_times_mean_free_path_along_best_axis_1e-16_ohm_m2": 7.76, "resistivity_times_mean_free_path_along_worst_axis_1e-16_ohm_m2": 25.2}, "ground_state": {"method": "r²SCAN", "program": "dft", "energy_above_hull_meV_per_atom": 5, "magnetic_order": "antiferromagnetic"}, "notes_on_the_results": {"notes": ["The plasma frequency is 5.27 eV in the ab plane and 2.98 along c, with a root mean square of 4.63. On their own k-mesh, these sums have 0.70 states per eV and atom at the Fermi level.", "The resistivity times λ is 7.76 × 10⁻¹⁶ Ω m² in the ab plane and 25.2 along c, with a harmonic mean of 10.1."]}, "run_times": {"this_property": ["r²SCAN single point with band energies, 5 runs (12 atoms, 576 k-points, spin-polarised): from 22 s (bands at 63 k-points) to 52 s (bands at 320 k-points) on 16 vCPUs (AMD EPYC), summing to 3.2 min.", "BoltzTraP2, band interpolation and Boltzmann transport, 3 runs (12 atoms, 32 bands): from 6 s (63 irreducible k-points) to 8 s (344 irreducible k-points) on 4 vCPUs (AMD EPYC), summing to 21 s.", "Together these used 53 vCPU-minutes."]}}